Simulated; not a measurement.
{"formula": "Rh5Zn2SiB2", "space_group": "P4/mbm", "property": "plasma frequency and Fermi velocity", "method": {"name": "r²SCAN", "program": "The DFT code and BoltzTraP2 26.3.1", "known_error": "In our tests on 28 metals, its plasma frequencies missed the measured ones by 13% in the median and were mostly too high, most of all in the magnets Fe and FeSn, at 1.7 and 2.6 times the measured."}, "notes": ["BoltzTraP2 interpolated the bands from 588 irreducible k-points. The sums over the Fermi surface are at 300 K, without spin–orbit coupling. The plasma frequency is Drude's, unscreened. All electrons are taken to have one mean free path λ, which isn't calculated. Correlations that make electrons heavier are left out."], "structure": {"cell": {"a": 9.219, "c": 2.838}, "sites": [["Rh", "2c", 0, 0.5, 0.5], ["Rh", "8j", 0.0775, 0.2062, 0.5], ["Zn", "4g", 0.1736, 0.6736, 0], ["Si", "2a", 0, 0, 0], ["B", "4g", 0.373, 0.873, 0]], "relaxed_in": "r²SCAN", "starting_structure": "a calculated one from the Alexandria database"}, "values": {"plasma_frequency_eV": 2.88, "rms_fermi_velocity_1e5_m_per_s": 4.34, "resistivity_times_mean_free_path_1e-16_ohm_m2": 29.7, "lowest_plasma_frequency_eV": 2.45, "highest_plasma_frequency_eV": 3.6, "resistivity_times_mean_free_path_along_best_axis_1e-16_ohm_m2": 20.8, "resistivity_times_mean_free_path_along_worst_axis_1e-16_ohm_m2": 37.7}, "ground_state": {"method": "r²SCAN", "program": "dft", "energy_above_hull_meV_per_atom": 28, "magnetic_order": "none"}, "notes_on_the_results": {"notes": ["The plasma frequency is 2.45 eV in the ab plane and 3.60 along c, with a root mean square of 2.88. On their own k-mesh, these sums have 0.20 states per eV and atom at the Fermi level.", "The resistivity times λ is 37.7 × 10⁻¹⁶ Ω m² in the ab plane and 20.8 along c, with a harmonic mean of 29.7."]}, "run_times": {"this_property": ["r²SCAN single point with band energies, 7 runs (20 atoms, 180 k-points): from 18 s (bands at 46 k-points) to 68 s (bands at 320 k-points) on 16 vCPUs (Intel Xeon), summing to 4.7 min.", "BoltzTraP2, band interpolation and Boltzmann transport, 4 runs (20 atoms): from 4 s (10 bands, 46 irreducible k-points) to 6 s (10 bands, 588 irreducible k-points) on 4 vCPUs (AMD EPYC), summing to 19 s.", "Together these used 77 vCPU-minutes."]}}